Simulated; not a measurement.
{"material": "amorphous Ti₆₆Al₂₃Hf₁₁ oxide", "family": "amorphous high-κ oxides", "design": {"base": "Ti", "second": "Al", "second_percent": 23, "third": "Hf", "third_percent": 11, "fourth": null, "fourth_percent": 0, "nitrogen": 0}, "nominal_atomic_percent": {"Al": 7.97, "Hf": 3.81, "O": 65.34, "Ti": 22.88}, "method": "The learned potential PET-MAD-S 1.6 cooled 6 melts of about 100 atoms (starting temperature 2900 to 3400 K) at 63 to 75 K/ps, with its pressure corrected to DFT's, to 45% of their starting temperature, and then to 300 K in a few ps. r²SCAN+rVV10 then relaxed each glass's atoms and volume at 0 K. Springs kept the hot anions from pairing. So fast a quench leaves more disorder than a real glass has, and the composition may really crystallise or unmix. VASP then calculated the cells in r²SCAN+rVV10 at one k-point, without spin. A cell counts as relaxed if no force is over 0.15 eV/Å. A learned potential proposes how the ions follow a strain or a field, and directions in which it slides are pinned. That can leave one cell's modulus a fifth too high. The moduli are Voigt's averages, an upper bound. Neighbours are counted within 1.32 times the cation's usual distance to its three nearest anions, and their means are over the cations. The mean bond length averages each kind of bond's median. The formation energy is from the elements' crystals and molecules, whose runs had their own cutoff and k-meshes, with no correction. The electrons' responses are plain r²SCAN's. The spectrum is of independent electrons on a finer mesh, with the empty bands raised by HSE06's shift. Tauc's line is fitted where α is 30,000 to 200,000 per cm, and no gap is given where it ends well below the cells' lowest transitions. The index is at 633 nm, from ε∞ in a finite field, with that spectrum's dispersion.", "check_against_measurements": {"summary": "Against measurements on dense films and bulk glasses of oxides and oxynitrides, this method's mean error, and its root-mean-square error in a change, were: density 1% low and 5% (45 cases); Young's modulus 18% low and 21% (29 cases); index 1% high and 3% (34 cases); dielectric constant κ 3% low and 37% (76 cases); Tauc gap 13% low and 23% (31 cases, and 1 with no value). Over amorphous materials of all sorts, they were 1% high and 2% for 50 bond lengths, and 1% high and 13% for 53 coordination numbers. No formation energy or thermal conductivity was compared.", "properties": {"density": {"bar": "met", "least_change_taken_as_resolved": "12%"}, "Young's modulus": {"bar": "missed, with an error in a change of 21% (23% among films), against a bar of 11% and 64% for predicting no change", "least_change_taken_as_resolved": "26%"}, "refractive index": {"bar": "missed, with an error in a change of 4.1% among films, against a bar of 3.5% and 19% for predicting no change", "least_change_taken_as_resolved": "7%"}, "dielectric constant κ": {"bar": "missed, with an error in a change of 37% (45% among films), against a bar of 15% and 90% for predicting no change", "least_change_taken_as_resolved": "57%"}, "Tauc gap": {"bar": "missed, with an error in a change of 23%, against a bar of 9% and 39% for predicting no change", "least_change_taken_as_resolved": "26%"}, "mean bond length": {"bar": "missed, with an error in a change of 2.7% among films, against a bar of 2% and 22% for predicting no change", "least_change_taken_as_resolved": "4%"}, "mean coordination number": {"bar": "missed, with an error in a change of 13% (15% among films), against a bar of 10% and 69% for predicting no change", "least_change_taken_as_resolved": "17%"}}}, "density_g_per_cm3": {"mean": 4.497, "standard_error": 0.04, "cells": 6}, "youngs_modulus_gpa": {"mean": 136.8, "standard_error": 3.859, "cells": 5}, "refractive_index": {"mean": 2.242, "standard_error": 0.009, "cells": 4}, "static_dielectric_constant": {"mean": 22.857, "standard_error": 0.304, "cells": 4}, "tauc_gap_ev": {"mean": 4.029, "standard_error": 0.047, "cells": 4}, "mean_coordination": {"mean": 5.589, "standard_error": 0.024, "cells": 6}, "mean_bond_length_angstrom": {"mean": 1.941, "standard_error": 0.002, "cells": 6}, "formation_energy_ev_per_atom": {"mean": -3.324, "standard_error": 0.002, "cells": 6}, "reuss_lower_bound_on_youngs_modulus_gpa": 118.638, "neighbours": {"Al": {"O": {"number": 5.0, "median_distance_angstrom": 1.836}}, "Hf": {"O": {"number": 6.652, "median_distance_angstrom": 2.112}}, "O": {"Al": {"number": 0.609, "median_distance_angstrom": 1.836}, "Hf": {"number": 0.388, "median_distance_angstrom": 2.112}, "Ti": {"number": 1.967, "median_distance_angstrom": 1.939}}, "Ti": {"O": {"number": 5.616, "median_distance_angstrom": 1.939}}}, "spectrum": {"note": "Near and below the gap it includes the defect states that so fast a quench leaves.", "photon_energy_ev": [3.0, 3.5, 4.0, 4.5, 5.0, 5.5, 6.0, 6.5, 7.0], "epsilon_2": [0.0, 0.0, 0.027, 0.66, 2.501, 4.759, 5.623, 5.495, 5.114]}, "notes_on_the_results": {"remarks": ["Cell 6 gave no elastic constants. They came out unstable, which this method's noise can cause.", "HSE06's highest filled and lowest empty levels at Γ, which may be a defect's, lie 4.03, 4.05, 3.86, 3.92 eV apart in the cells. It puts the six levels on each side of the gap 1.22 eV further apart, on average, than r²SCAN does.", "Tauc's line is fitted to the cells' mean r²SCAN spectrum of independent electrons, raised by that much, where α is 30,000 to 200,000 cm⁻¹. α first reaches 10,000 cm⁻¹ at 4.20 eV and 100,000 cm⁻¹ at 4.70 eV.", "The cells' own indices are 2.264, 2.224, 2.234, 2.244, and those cells' mean density is 4.548 g/cm³."]}, "run_times": ["melt and quench on the learned potential PET-MAD-S 1.6 (with VASP's single points, to correct its pressure), 6 runs (98 to 101 atoms): 3,634 to 3,937 s each on 4 vCPUs (Intel Xeon).", "r²SCAN+rVV10 relaxation in VASP, 6 runs (98 to 101 atoms): 528 to 5,653 s each on 16 vCPUs (AMD EPYC).", "r²SCAN response to a field in VASP, 4 runs (101 atoms): 1,757 to 2,026 s each on 16 vCPUs (AMD EPYC).", "r²SCAN+rVV10 force constants in VASP, 4 runs (101 atoms): 788 to 1,023 s each on 16 vCPUs (AMD EPYC).", "r²SCAN+rVV10 elastic constants in VASP, 5 runs (98 to 101 atoms): 1,145 to 2,844 s each on 16 vCPUs (AMD EPYC).", "HSE06 levels in VASP, 4 runs (101 atoms): 267 to 495 s each on 16 vCPUs (AMD EPYC).", "r²SCAN optical spectrum in VASP, 4 runs (101 atoms): 566 to 852 s each on 16 vCPUs (AMD EPYC).", "r²SCAN+rVV10 elastic constants in VASP, with no result: 3,229 s on 16 vCPUs (AMD EPYC)."]}